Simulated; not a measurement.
{"material": "amorphous SiO₂/largely crystalline HfO₂ with an oxide layer of 75% Y and 25% Mo", "family": "dipole layers between amorphous silica and largely crystalline hafnia", "design": {"dopant": "Y", "codopant": "Mo", "share": 25}, "added_cations_1e14_per_cm2": {"Mo": 1.81, "Y": 5.44}, "method": "Learned potentials made this structure. NEP89 quenched the two films, and PET-MAD relaxed them, and then, with every mass set to 25 u, melted the middle of the stack at 5000 K, held it at 3200 K for 4.5 ps, cooled it to 1400 K in 9 ps and then to 100 K, and relaxed it. r²SCAN at 500 eV (PAW, Γ point, dipole correction) then relaxed it for up to 12 steps, towards 0.12 eV/Å. Atoms tagged 0 stayed where the potentials put them, and those tagged 2 moved as one body. The undoped stacks' and crystalline oxides' values were calculated beforehand in the DFT code, with the same PAW files. A threshold shift is the vacuum step of a blank, which is the same stack with a layer of HfO₂, less this stack's.", "check_against_measurements": "This method missed its check: for six elements, differences between mean shifts were 0.32 V off, where 0.25 was allowed and predicting no change gives 0.44. That supports a large change's direction, and not its size. The other quantities are unchecked. No measured shift was compared for Mo. Measured with Y alone, in other stacks: −0.14 V for 0.1 nm of its oxide, and −0.22 V for 0.7 nm (Zheng et al., IEEE Transactions on Electron Devices, 2022).", "limits": "There is no silicon channel, gate metal or fixed charge, and the layer was put at the interface by hand. The potentials have no explicit long-range electrostatics. PET-MAD's energies favour large dipoles more than r²SCAN's do, so it probably exaggerates differences between layers. The slab's free faces can set its gap. The melt's height is fixed by an assumed volume for each oxide, which the added thickness mostly repeats.", "note": "This is one small glass. Its step scatters from glass to glass by 0.6 to 1.2 V, depending on the layer, so only the mean of many is a prediction. A state's shares are as the DFT code divides it among the atoms, and another division would give other shares.", "zero_of_the_shifts": "The blank only adds HfO₂ to HfO₂, which should shift nothing, yet its vacuum step lies 0.26 ± 0.05 V from that of the stack with no layer, for an unknown cause. So the zero of these shifts is unsure by about that much, and those from the blank were mostly more negative than the measured ones.", "threshold_shift_of_all_cells_V": {"mean": -0.419, "standard_error": 0.08, "cells": 128, "mean_from_the_stack_with_no_layer": -0.154}, "r2SCAN": {"vacuum_step_hafnia_less_silica_eV": 0.497, "slab_gap_eV": 1.692, "highest_filled_state_shares": {"O": 0.94, "Si": 0.0, "Hf": 0.05, "Mo": 0.0, "Y": 0.0}, "lowest_empty_state_shares": {"O": 0.36, "Si": 0.01, "Hf": 0.02, "Mo": 0.6, "Y": 0.01}, "threshold_shift_V": -2.124, "largest_force_left_eV_per_angstrom": 0.061, "dopants": {"Mo": {"effective_coordination_number": 4.16, "oxygen_bond_angstrom": 1.797, "share_of_its_oxygens_on_Si": 0.22, "share_of_its_oxygens_on_Hf": 0.22}, "Y": {"effective_coordination_number": 5.11, "oxygen_bond_angstrom": 2.272, "share_of_its_oxygens_on_Si": 0.46, "share_of_its_oxygens_on_Hf": 0.5}}, "Si_O_Si_bridges": 39, "oxygens_on_one_Si": 18, "O_O_bonds": 0}, "structure_from_the_learned_potentials": {"cell_angstrom": [10.5, 10.5, 30.0], "elements": "O O O Si O Si Si Si O O O O O O Si O Si Si O O O O O O Si O Si O O Si Si Si O Si O O O Si Si O O O O O O O O Si O O O Si O Si O O O O O O Si O Si O Si O Si O Si O Si O O O O O O O Hf O O O O O O Hf Hf Hf O Hf O Hf O O Hf O O O O O O O O O O Hf O O Hf O O O O Hf O Hf Hf O O O O Hf O Hf O O Hf O O O Hf Hf O O Hf Hf Hf Hf O Hf Hf O O Hf O Mo O O O Y O O Mo O O Y Y O O O Y Y O O O O Y", "tags": "10100011111111100111100011000101010111110011101110101110000000100111000011211211212212221111122212121121122211221111222221211221111121222221222111111111111111111111111", "positions_angstrom": [[4.186, 8.482, 11.148], [4.009, 0.845, 5.924], [5.648, 0.078, 12.244], [4.506, 9.771, 6.039], [3.148, 3.468, 6.392], [2.521, 4.906, 6.988], [2.593, 5.958, 9.586], [9.193, 2.991, 9.437], [9.466, 3.844, 12.998], [1.433, 4.989, 10.209], [8.255, 3.393, 10.722], [10.329, 1.433, 13.313], [1.846, 7.379, 9.23], [2.735, 9.353, 16.262], [8.011, 3.513, 12.366], [4.399, 2.02, 8.284], [7.486, 9.611, 6.231], [4.215, 1.926, 9.891], [7.321, 2.083, 12.755], [3.606, 0.516, 10.514], [0.078, 9.893, 16.288], [7.993, 0.663, 6.089], [10.472, 0.589, 6.474], [8.596, 8.468, 5.816], [4.734, 9.971, 11.04], [6.215, 6.894, 11.567], [9.773, 7.464, 6.372], [3.448, 8.718, 5.328], [9.188, 4.302, 8.502], [6.713, 1.148, 11.555], [3.411, 1.947, 6.987], [1.233, 9.1, 20.109], [0.634, 7.739, 5.483], [0.303, 2.982, 13.345], [2.069, 1.305, 7.645], [5.705, 0.271, 16.058], [5.207, 8.331, 14.58], [1.282, 8.911, 16.823], [1.536, 3.436, 10.64], [5.0, 3.948, 15.144], [2.666, 6.396, 6.28], [0.243, 10.16, 8.869], [10.466, 8.51, 10.7], [3.005, 2.951, 10.21], [1.447, 3.192, 12.215], [9.349, 5.873, 6.299], [5.864, 9.934, 9.869], [6.162, 9.367, 15.4], [9.978, 9.388, 13.226], [8.902, 1.745, 8.368], [5.688, 2.083, 10.604], [9.834, 4.478, 7.013], [3.851, 6.092, 10.577], [6.537, 4.269, 14.755], [0.205, 2.594, 10.052], [1.863, 9.152, 7.168], [10.144, 7.732, 7.949], [6.03, 9.548, 5.458], [9.42, 3.087, 6.208], [0.948, 4.583, 7.162], [9.185, 1.55, 6.767], [3.348, 5.159, 8.345], [5.046, 7.175, 10.55], [7.209, 9.273, 7.794], [2.166, 7.961, 6.054], [6.959, 4.549, 13.104], [0.479, 8.343, 9.202], [6.655, 8.662, 16.85], [1.078, 0.036, 7.53], [4.611, 9.432, 7.637], [5.838, 8.989, 8.592], [5.655, 7.423, 8.98], [0.268, 10.422, 20.332], [8.297, 4.717, 20.2], [1.709, 4.258, 24.62], [3.51, 4.387, 19.461], [9.64, 7.071, 14.971], [4.148, 0.749, 24.669], [10.171, 6.025, 16.928], [9.544, 2.42, 19.044], [1.744, 2.511, 22.663], [0.33, 4.32, 21.039], [1.708, 0.758, 24.616], [6.961, 7.752, 24.62], [2.738, 1.934, 20.152], [5.586, 4.252, 23.146], [0.338, 4.255, 23.144], [8.254, 6.001, 24.244], [0.363, 7.88, 20.839], [8.106, 3.104, 17.273], [9.133, 6.767, 12.382], [6.661, 6.044, 20.563], [1.51, 7.306, 13.384], [4.151, 4.251, 24.67], [5.586, 0.75, 23.147], [9.399, 0.754, 24.672], [4.555, 6.361, 16.599], [1.746, 9.503, 22.662], [8.739, 9.799, 18.706], [9.402, 4.253, 24.67], [6.697, 9.46, 19.806], [8.554, 6.706, 17.693], [9.717, 2.506, 22.854], [9.671, 4.164, 16.746], [5.895, 4.024, 20.923], [8.252, 9.501, 24.245], [9.722, 9.506, 22.856], [4.469, 2.501, 22.857], [10.255, 0.631, 18.276], [4.561, 2.61, 17.951], [6.996, 6.004, 22.661], [9.72, 6.003, 22.851], [5.689, 6.254, 18.847], [4.525, 4.664, 17.8], [2.812, 9.036, 20.237], [7.909, 2.633, 20.597], [8.251, 2.503, 24.247], [4.471, 9.5, 22.854], [6.997, 9.497, 22.663], [6.961, 4.255, 24.617], [1.71, 7.752, 24.614], [6.803, 10.494, 18.079], [1.747, 6.0, 22.658], [8.536, 9.444, 20.686], [8.295, 7.306, 20.632], [4.471, 6.001, 22.854], [0.335, 0.756, 23.146], [8.418, 0.847, 21.16], [5.263, 0.856, 21.08], [1.462, 1.505, 17.755], [4.733, 9.512, 20.442], [4.51, 2.517, 20.009], [9.402, 7.751, 24.666], [8.517, 1.087, 16.884], [0.338, 7.752, 23.142], [5.589, 7.75, 23.147], [3.002, 6.0, 24.242], [3.001, 2.502, 24.245], [4.151, 7.75, 24.67], [9.935, 5.954, 20.383], [3.002, 9.499, 24.244], [6.994, 2.501, 22.664], [6.958, 0.752, 24.617], [6.643, 6.622, 17.111], [1.061, 3.548, 14.661], [10.289, 7.607, 13.406], [2.686, 4.328, 16.723], [3.118, 5.256, 14.026], [6.616, 4.45, 17.457], [3.547, 0.897, 16.952], [5.465, 7.684, 21.102], [4.773, 10.408, 18.576], [2.939, 3.801, 15.032], [6.907, 5.846, 15.187], [7.508, 9.374, 14.461], [9.152, 0.3, 14.866], [7.087, 7.176, 13.406], [0.471, 5.664, 18.722], [3.258, 2.056, 14.92], [7.537, 3.13, 15.312], [1.43, 3.384, 19.312], [3.294, 7.312, 15.158], [1.28, 7.324, 16.425], [6.945, 1.976, 18.967], [8.068, 0.497, 10.959], [0.993, 9.064, 18.431], [10.077, 0.087, 11.229]]}, "structure_after_r2SCAN": {"cell_angstrom": [10.5, 10.5, 30.0], "elements": "O O O Si O Si Si Si O O O O O O Si O Si Si O O O O O O Si O Si O O Si Si Si O Si O O O Si Si O O O O O O O O Si O O O Si O Si O O O O O O Si O Si O Si O Si O Si O Si O O O O O O O Hf O O O O O O Hf Hf Hf O Hf O Hf O O Hf O O O O O O O O O O Hf O O Hf O O O O Hf O Hf Hf O O O O Hf O Hf O O Hf O O O Hf Hf O O Hf Hf Hf Hf O Hf Hf O O Hf O Mo O O O Y O O Mo O O Y Y O O O Y Y O O O O Y", "tags": "10100011111111100111100011000101010111110011101110101110000000100111000011211211212212221111122212121121122211221111222221211221111121222221222111111111111111111111111", "positions_angstrom": [[4.176, 8.458, 11.13], [4.009, 0.845, 5.924], [5.616, 0.059, 12.231], [4.506, 9.771, 6.039], [3.148, 3.468, 6.392], [2.521, 4.906, 6.988], [2.601, 5.96, 9.586], [9.205, 2.986, 9.428], [9.446, 3.793, 12.99], [1.428, 4.998, 10.181], [8.263, 3.342, 10.704], [10.325, 1.375, 13.179], [1.878, 7.381, 9.181], [2.782, 9.221, 16.054], [8.004, 3.441, 12.346], [4.399, 2.02, 8.284], [7.486, 9.611, 6.231], [4.208, 1.914, 9.893], [7.348, 1.998, 12.717], [3.584, 0.498, 10.49], [0.121, 9.753, 16.104], [7.993, 0.663, 6.089], [10.472, 0.589, 6.474], [8.596, 8.468, 5.816], [4.706, 9.952, 11.035], [6.234, 6.858, 11.524], [9.773, 7.464, 6.372], [3.448, 8.718, 5.328], [9.188, 4.302, 8.502], [6.703, 1.094, 11.527], [3.411, 1.947, 6.987], [1.323, 8.925, 19.898], [0.634, 7.739, 5.483], [0.287, 2.926, 13.304], [2.069, 1.305, 7.645], [5.742, 0.164, 15.849], [5.266, 8.189, 14.41], [1.331, 8.775, 16.615], [1.537, 3.447, 10.62], [5.0, 3.847, 15.091], [2.666, 6.396, 6.28], [0.243, 10.16, 8.869], [10.526, 8.477, 10.685], [3.006, 2.951, 10.202], [1.427, 3.216, 12.187], [9.349, 5.873, 6.299], [5.835, 9.933, 9.86], [6.197, 9.258, 15.215], [10.042, 9.309, 13.114], [8.902, 1.745, 8.368], [5.678, 2.062, 10.6], [9.834, 4.478, 7.013], [3.852, 6.075, 10.577], [6.536, 4.154, 14.704], [0.226, 2.609, 10.002], [1.863, 9.152, 7.168], [10.144, 7.732, 7.949], [6.03, 9.548, 5.458], [9.42, 3.087, 6.208], [0.948, 4.583, 7.162], [9.185, 1.55, 6.767], [3.348, 5.159, 8.345], [5.051, 7.155, 10.544], [7.209, 9.273, 7.794], [2.166, 7.961, 6.054], [6.912, 4.45, 13.029], [0.506, 8.334, 9.186], [6.714, 8.553, 16.647], [1.078, 0.036, 7.53], [4.611, 9.432, 7.637], [5.838, 8.989, 8.592], [5.655, 7.423, 8.98], [0.368, 10.25, 20.136], [8.386, 4.549, 19.948], [1.808, 4.076, 24.41], [3.602, 4.226, 19.324], [9.631, 6.969, 14.732], [4.247, 0.566, 24.46], [10.201, 5.909, 16.747], [9.629, 2.271, 18.862], [1.843, 2.329, 22.453], [0.413, 4.135, 20.817], [1.807, 0.575, 24.406], [7.06, 7.57, 24.411], [2.803, 1.75, 19.91], [5.685, 4.07, 22.937], [0.436, 4.072, 22.934], [8.353, 5.819, 24.034], [0.458, 7.708, 20.624], [8.152, 2.986, 17.165], [9.156, 6.682, 12.16], [6.753, 5.862, 20.385], [1.535, 7.159, 13.161], [4.25, 4.068, 24.461], [5.684, 0.568, 22.938], [9.498, 0.571, 24.462], [4.578, 6.247, 16.45], [1.845, 9.32, 22.452], [8.818, 9.65, 18.52], [9.5, 4.07, 24.46], [6.784, 9.29, 19.61], [8.6, 6.62, 17.499], [9.816, 2.323, 22.644], [9.688, 4.056, 16.586], [6.001, 3.854, 20.735], [8.351, 9.318, 24.036], [9.821, 9.324, 22.647], [4.568, 2.318, 22.647], [10.325, 0.484, 18.112], [4.64, 2.466, 17.792], [7.095, 5.821, 22.451], [9.819, 5.821, 22.641], [5.738, 6.11, 18.689], [4.58, 4.525, 17.646], [2.901, 8.856, 20.016], [8.008, 2.469, 20.439], [8.35, 2.32, 24.037], [4.57, 9.317, 22.644], [7.096, 9.315, 22.453], [7.059, 4.072, 24.407], [1.809, 7.569, 24.404], [6.89, 10.356, 17.916], [1.846, 5.817, 22.448], [8.614, 9.263, 20.511], [8.381, 7.132, 20.455], [4.57, 5.818, 22.644], [0.434, 0.574, 22.937], [8.516, 0.672, 20.961], [5.337, 0.671, 20.873], [1.515, 1.354, 17.538], [4.821, 9.323, 20.248], [4.572, 2.355, 19.853], [9.501, 7.568, 24.457], [8.572, 0.968, 16.728], [0.437, 7.57, 22.932], [5.688, 7.568, 22.937], [3.101, 5.818, 24.033], [3.1, 2.32, 24.035], [4.25, 7.568, 24.461], [10.021, 5.782, 20.206], [3.101, 9.317, 24.035], [7.093, 2.319, 22.454], [7.057, 0.569, 24.407], [6.674, 6.528, 16.988], [1.037, 3.408, 14.641], [10.327, 7.507, 13.185], [2.682, 4.147, 16.663], [3.087, 5.095, 13.936], [6.662, 4.339, 17.295], [3.615, 0.74, 16.819], [5.559, 7.505, 20.898], [4.857, 10.226, 18.375], [2.934, 3.654, 14.96], [6.937, 5.726, 15.09], [7.549, 9.267, 14.278], [9.169, 0.186, 14.748], [7.182, 7.049, 13.344], [0.522, 5.545, 18.514], [3.275, 1.934, 14.761], [7.556, 3.012, 15.2], [1.519, 3.24, 19.079], [3.346, 7.174, 14.992], [1.303, 7.195, 16.184], [7.023, 1.828, 18.803], [8.037, 0.42, 10.911], [1.072, 8.898, 18.225], [10.061, 0.057, 11.216]]}, "run_times": ["melt and quench of 2 cells with the learned potential PET-MAD, 64 runs (167 atoms): 3,238 to 5,527 s each on 4 vCPUs (AMD EPYC, Intel Xeon).", "r²SCAN relaxation, 128 runs (167 atoms): 131 to 953 s each on 16 vCPUs (AMD EPYC, Intel Xeon).", "HSE06 single point, 4 runs (167 atoms): 482 to 805 s each on 16 vCPUs (AMD EPYC, Intel Xeon)."]}